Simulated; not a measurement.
{"formula": "Cs2CaZn2O4", "space_group": "C2/m", "property": "orbital make-up of the electronic states", "method": {"name": "r²SCAN, with Löwdin's projections of the states", "program": "our DFT code", "known_error": "In our tests on 61 crystals, our DFT code and VASP agreed within 0.05 eV on a centre and 1 point on a share nine times in ten, but another choice of orbitals often changes a share by 10 to 60% of itself, and typically moves a centre by 0.1 eV, or by 0.3 for an early metal's d and 0.7 for a metal's p."}, "notes": ["Our DFT code projects the states on free atoms' orbitals, made orthogonal by Löwdin's method, and our own script averages over energy, so counts and shares are approximate.", "A shell's centre is the mean energy of the middle 80% of its filled states, over all its element's atoms, and its marks are the means around their 10% and 90% points. Its count includes its share of the bonds, so a formally empty shell has one too.", "What a shell has below the lowest energy that is counted, as in the 2s bands of N, O and F, is left out, so its count can be short.", "In our tests against measurement (in arXiv:1505.05245 and arXiv:2007.11150), r²SCAN put the d states of Zn and Cd 1.6 to 3.2 eV too high.", "Energies are from the valence-band top, and states are counted down to −12 eV, or −17 for Cs 5p and Zn 3d. A shell may have gaps between its marks, so its centre is a mean and needn't be a level. Weight in a distant band can pull a mark far out, and the centre too.", "The shares of the highest filled and the lowest empty state are means over any states that are degenerate with them. Those within 0.3 eV can differ, since a flatter band nearby can outweigh that state.", "The empty d shell of Ca is projected on for the shares, and not for the counts.", "The empty d shell of Cs isn't projected on, so the other atoms' shares take in part of that weight.", "The d shell of Ca is wide enough to take in part of the neighbours' states, so its weight in the filled states can be too high.", "These states are calculated without spin–orbit coupling, which would split Cs 5p.", "The remaining notes are on the crystal's structure and ground state.", "The gap in r²SCAN is typically 20 to 30% too narrow, by our tests."], "caution": "Some of these results are doubtful; see the notes after them.", "values": {"filled_shells": {"Cs 5p": {"electrons_per_atom": 5.9, "centre_eV": -8.06, "lower_mark_eV": -9.1, "upper_mark_eV": -7.0}, "Zn 3d": {"electrons_per_atom": 9.9, "centre_eV": -4.99, "lower_mark_eV": -5.6, "upper_mark_eV": -3.0}, "O 2p": {"electrons_per_atom": 5.4, "centre_eV": -1.6, "lower_mark_eV": -4.6, "upper_mark_eV": -0.3}}, "shares_within_0.3_eV_of_the_valence_band_top_percent": {"O 2p": 88, "Zn 3d": 7, "Ca 3d": 1, "the rest": 4}, "shares_within_0.3_eV_of_the_conduction_band_bottom_percent": {"O 2p": 12, "Ca 3d": 5, "Zn 3d": 1, "the rest": 83}, "shares_of_the_highest_filled_state_percent": {"O 2p": 88, "Zn 3d": 8, "the rest": 4}, "shares_of_the_lowest_empty_state_percent": {"O 2p": 9, "Ca 3d": 4, "Zn 3d": 1, "the rest": 86}}, "structure": {"cell": {"a": 13.616, "b": 3.559, "c": 6.827, "beta": 107.58}, "sites": [["Cs", "4i", 0.1309, 0, 0.53], ["Ca", "2a", 0, 0, 0], ["Zn", "4i", 0.3292, 0, 0.027], ["O", "4i", 0.2001, 0, 0.1232], ["O", "4i", 0.468, 0, 0.2029]], "relaxed_in": "r²SCAN", "starting_structure": "a calculated one from the Alexandria database"}, "ground_state": {"method": "r²SCAN", "program": "our DFT code", "energy_above_hull_meV_per_atom": 32, "magnetic_order": "none"}, "notes_on_the_results": {"notes": ["The highest energy at which Cs 5p holds most of the states is −6.78 eV, and the next band begins 1.05 eV above that.", "The rest of the states lies in shells that aren't named, such as most elements' outer s, or in no orbital, as between the atoms. At the conduction-band bottom it is so large that the named shells are a poor description. Most metals' empty p shells aren't projected on, so their neighbours' counts and shares take in part of that weight."]}, "run_times": {"this_property": ["Our DFT code, r²SCAN single point with density of states, 2 runs (9 atoms, 196 k-points, 2,304-point k-mesh for the density of states): 41 to 54 s each on 16 vCPUs (Intel Xeon).", "Of these, the runs added for the analysis of the shells (methods run: r²SCAN) used 14 vCPU-minutes.", "Of these, the runs added for the analysis of the band edges (methods run: r²SCAN) used 11 vCPU-minutes.", "A calculation may also rest on runs that weren't added for it."]}}